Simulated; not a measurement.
{"property": "core-level binding energies and their shifts (XPS)", "surface": "Ir(111), with a quarter layer of O in fcc hollows (2×2)", "species": "C2H2 (acetylene), adsorbed whole. 1 of its C is bonded to 1 O of the surface; 1 of its C is bonded to 2 Ir of the surface. Within the slab 2 Ir–O bonds opened.", "structure_from": "r²SCAN+rVV10 in our DFT code relaxed it, after a search with a learned potential. It's the lowest structure found in which the adsorbate stays whole, and its reactions, which may lead lower, weren't searched for. In that functional it lies at -3.11 eV from the clean slab and the free adsorbate.", "series": ["Core levels after adsorption of the C2 hydrocarbons on Ir(111), with a quarter layer of O in fcc hollows (2×2), changing the order of the C–C bond"], "slab": "The slab was cut from the bulk crystal, with 4 atomic layers. The lowest 2 are held at the bulk's places. Here its cell has 64 Ir, 4 O, 2 C and 2 H in all, on 1.02 nm², which makes 0.98 of the added species per nm².", "definition": "A binding energy is the energy that takes one electron out of that atom's core shell, with the other electrons relaxed and the nuclei held, as in the main line of an X-ray photoelectron spectrum (XPS). It counts from the Fermi level. For a shift from a gas, the clean face's work function is added. A shift is this line less the other, so that a positive one is a higher binding energy. Its initial-state part is the change in the depth of the shell's Kohn–Sham level without a hole, and its final-state part is the rest, which is negative where the hole is better screened. Satellites, multiplets and vibrations are left out.", "method": "Plane-wave PAW DFT in VASP 6.6.1, in r²SCAN, RPBE and PBEsol, all on that one structure, with a cutoff of 450 eV, real-space projectors, Gaussian smearing of 0.15 eV, a shifted 3×3 mesh, and the Coulomb kernel cut off across the vacuum. The PAW files are Ir, O, C and H. Each energy is the difference of two self-consistent total energies, with and without the hole (ΔSCF). The hole is spherical and has no spin, and the rest of the core is frozen. The runs have no spin. The electron goes to the Fermi level. Our own classical correction, for a charge and its mirror image with the calculated dipole, takes out the repulsion of the hole's periodic images. Charges are Bader's, from critic2, and count the hole's own. They're only a rough guide to a shift, since a hole makes its atom's basin swell, and the border between two atoms of one element moves easily. So a species' gain of Bader electrons overstates what the hole draws from the slab, most of all where its atom is bonded to the surface. A bond here is a distance within about 0.4 Å of the sum of two covalent radii.", "scale": "The calculation gives only differences, so each functional is made to match one measured line of each element, which no shift depends on: C 1s at 290.84 eV in CH4 gas (as given by Wang and Chong, 2025); Ir 4f7/2 at 60.8 eV from the Fermi level in iridium (as given by the X-Ray Data Booklet); O 1s at 539.9 eV in H2O gas (as given by Ozaki et al., 2016).", "known_errors": "Our lab check was on faces of metals, clean and with atoms or small molecules. r²SCAN missed 19 measured shifts of the substrate's own top atoms by 0.07 eV on average, or 20% of their mean size (RPBE by 0.06 eV and PBEsol by 0.06 eV), and by 0.1 at most, and had the right sign in 15 of the 15 of 0.2 eV or more. It missed 34 binding energies by 0.20 eV on average, or 0.05% (RPBE by 0.26 eV and PBEsol by 0.27 eV), and by 0.7 at most. In a change of those from one species or surface to another it missed by 0.29 eV, or 23% of the changes' mean size. That met our own marks. On the molecules by which we chose the PAW files, r²SCAN's shifts differed on average from those of all-electron PySCF, whose whole core relaxes, by 0.05 eV for C (1%; 10 molecules; 0.03 eV in the final-state part alone) and 0.03 eV for O (2%; 8 molecules; 0.05 eV in the final-state part alone). No all-electron calculation has tested the frozen core of Ir. In tests on Al, Cu or Ru, a line moved by 0.02 eV on average and 0.07 at most with the holes twice as far apart, at the same coverage (6 holes, in PBEsol); by 0.01 eV on average and 0.02 at most with a finer k-mesh (6 holes, in PBEsol); by 0.04 eV on average and 0.14 at most with a cutoff of 600 eV and exact projectors (6 holes, in r²SCAN). At the top of a tall species the holes' distance moved one by 0.11 eV. No thicker slab of a metal was tested. No shift of a surface species from a free molecule was checked against measurements, and such a one also has the error of the face's vacuum level. The lines are for this coverage, and include the field of the species in the other cells. In three PBEsol tests outside metals, a quarter of the coverage moved a line by 0.14 to 0.37 eV, or 14 to 27% of the species' change to the vacuum level. A line also depends on its structure: bonds 0.02 Å shorter moved one molecule's Hf 4f by 0.22 eV.", "substrate": {"about": "Its own lines are of a hole in a supercell of 64 atoms of the bulk crystal, at the slab's calculated lattice. The scales' crystals have lattices of their own, so even a pure metal's line can differ a little from the one that sets its scale.", "binding_energy_eV": {"Ir 4f7/2": {"r²SCAN": 60.81, "RPBE": 60.81, "PBEsol": 60.81}}, "clean_face's_work_function_eV": {"r²SCAN": 5.71, "RPBE": 5.47, "PBEsol": 5.73}, "work_function_with_the_species_in_r²SCAN_eV": 5.18}, "lines": [{"line": "C 1s", "atom": "C1", "which_is": "C in C2H2, bonded to H and C, and to 2 Ir of the surface", "atoms_like_it_with_itself": 1, "bond_lengths_ang": {"H": [1.09], "C": [1.42], "surface Ir": [2.11, 2.13]}, "height_over_the_clean_face's_outermost_heavy_atom_ang": 0.5, "binding_energy_eV": {"r²SCAN": 283.36, "RPBE": 283.46, "PBEsol": 283.59}, "shifts": [{"from": "free C2H2's C bonded to H and C", "eV": {"r²SCAN": -2.29, "RPBE": -2.36, "PBEsol": -2.14}, "initial-state_part_in_r²SCAN_eV": 1.91, "final-state_part_in_r²SCAN_eV": -4.2}], "in_r²SCAN": {"bader_charge_without_and_with_the_hole_e": [-0.27, -1.1], "species'_gain_of_bader_electrons_with_the_hole": 0.95, "correction_for_the_hole's_images_already_included_eV": -0.01}}, {"line": "C 1s", "atom": "C2", "which_is": "C in C2H2, bonded to H and C, and to O of the surface", "atoms_like_it_with_itself": 1, "bond_lengths_ang": {"H": [1.1], "C": [1.42], "surface O": [1.26]}, "height_over_the_clean_face's_outermost_heavy_atom_ang": 1.3, "binding_energy_eV": {"r²SCAN": 285.08, "RPBE": 284.99, "PBEsol": 285.09}, "shifts": [{"from": "free C2H2's C bonded to H and C", "eV": {"r²SCAN": -0.57, "RPBE": -0.83, "PBEsol": -0.64}, "initial-state_part_in_r²SCAN_eV": 3.65, "final-state_part_in_r²SCAN_eV": -4.22}], "in_r²SCAN": {"bader_charge_without_and_with_the_hole_e": [0.78, -0.39], "species'_gain_of_bader_electrons_with_the_hole": 1.37, "correction_for_the_hole's_images_already_included_eV": 0.0}}, {"line": "Ir 4f7/2", "atom": "Ir3", "which_is": "surface Ir bonded to 9 Ir, and to C of the species", "atoms_like_it_with_itself": 2, "bond_lengths_ang": {"Ir": "2.66 to 2.77", "species C": [2.11]}, "height_over_the_clean_face's_outermost_heavy_atom_ang": -1.2, "binding_energy_eV": {"r²SCAN": 60.42, "RPBE": 60.43, "PBEsol": 60.44}, "shifts": [{"from": "the substrate's own line", "eV": {"r²SCAN": -0.39, "RPBE": -0.38, "PBEsol": -0.37}, "initial-state_part_in_r²SCAN_eV": -0.47, "final-state_part_in_r²SCAN_eV": 0.08}], "in_r²SCAN": {"bader_charge_without_and_with_the_hole_e": [0.06, -0.11], "range_of_the_like_atoms'_initial-state_shifts_from_this_one_eV": [0.0, 0.23], "correction_for_the_hole's_images_already_included_eV": 0.0}}, {"line": "O 1s", "atom": "O4", "which_is": "surface O bonded to Ir, and to C of the species", "atoms_like_it_with_itself": 1, "bond_lengths_ang": {"Ir": [2.08], "species C": [1.26]}, "height_over_the_clean_face's_outermost_heavy_atom_ang": 0.8, "binding_energy_eV": {"r²SCAN": 531.01, "RPBE": 531.03, "PBEsol": 531.17}, "in_r²SCAN": {"bader_charge_without_and_with_the_hole_e": [-1.08, -0.72], "correction_for_the_hole's_images_already_included_eV": 0.0}}], "agreement_of_the_functionals": {"shifts_whose_sign_they_agree_on": 3, "shifts_whose_sign_they_disagree_on": 0, "their_mean_span": "0.17 eV, or 15% of the shifts' mean size"}, "clean_face's_top_atoms'_binding_energies_in_r²SCAN_eV": ["O bonded to 3 Ir, 0.0 Å deep: 530.22", "Ir bonded to O and 9 Ir, 1.2 Å deep: 60.71", "Ir bonded to 9 Ir, 1.3 Å deep: 60.08", "Ir bonded to 12 Ir, 3.4 Å deep: 60.88"], "structure": {"about": "In Å, with z along the outward normal. The atoms with lines are numbered, and the rest of the species and the slab's nearest atoms follow.", "cell_ang": [[10.844, 0.0, 0.0], [-5.422, 9.391, 0.0], [0.0, 0.0, 21.0]], "atoms": ["C1 0.00 0.00 0.00", "C2 -0.01 1.17 0.81", "Ir3 -1.30 0.09 -1.66", "O4 0.01 2.35 0.38", "H -0.03 1.07 1.90", "H -0.01 -0.91 0.59", "Ir 0.01 2.46 -1.70", "Ir 1.35 0.07 -1.64", "Ir 0.00 0.86 -3.88", "Ir 0.04 -2.33 -1.73", "Ir -2.68 2.45 -1.69", "Ir -2.76 -2.24 -1.66", "O -1.37 -3.06 -0.43", "Ir -1.35 -1.48 -3.91", "Ir -4.05 0.02 -1.67", "Ir -2.69 0.86 -3.91", "O -4.07 1.63 -0.43", "Ir -1.36 4.75 -1.69", "Ir 2.74 2.43 -1.75", "Ir 1.37 4.76 -1.75"]}, "run_times": ["the ground state of a slab in VASP, in PBEsol and then RPBE and then r²SCAN (72 atoms): 2,606 s on 16 vCPUs (Intel Xeon).", "a core hole of a slab in VASP, in PBEsol and then RPBE and then r²SCAN, 4 runs (72 atoms): 1,676 to 3,080 s each on 16 vCPUs (AMD EPYC, Intel Xeon)."]}